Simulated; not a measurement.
{"formula": "Li2B3O4F3", "space_group": "P2_12_12_1", "property": "Raman spectrum", "method": {"name": "harmonic modes at Γ, from force constants, Born charges and Raman tensors by perturbation theory in r²SCAN, with Placzek's formula for a powder's areas at 532 nm and 300 K, off resonance", "program": "The DFT code, with our own scripts for the modes, their symmetries and their areas", "known_error": "In our tests on 40 insulators, half of 110 measured Raman lines were met within 1.4%, and nine in ten within 7%; the line of largest area was the one that is measured strongest in 8 of 10 crystals (whose spectra we took from memory), and no efficiency was set against a measured one."}, "notes": ["Strongest means of largest area. Widths aren't calculated, and a narrow line may stand taller.", "Only a few kinds of bond are examined in naming a mode's motion, so it may also stretch others.", "Polar modes are given at their transverse frequencies, with only the Raman area that is scattered within about 15 cm⁻¹ of those. Their longitudinal and oblique waves scatter at other frequencies, and are left out of the lines, the total and the shares.", "Stability away from Γ wasn't calculated.", "The remaining notes are on the crystal's structure and ground state.", "The gap in r²SCAN is typically 20 to 30% too narrow, by our tests."], "caution": "Some of these results are doubtful; see the notes after them.", "values": {"lines_allowed_by_symmetry": 141, "strongest_line_cm-1": 768, "strongest_line_percent_of_area": 13, "strongest_line_efficiency_1e-9_per_cm_per_sr": 4.2, "total_efficiency_1e-9_per_cm_per_sr": 33, "lines": [{"frequency_cm-1": 52, "symmetry": "A", "area_percent_of_strongest": 3, "kinetic_energy_and_motion": "F 47%, O 31%"}, {"frequency_cm-1": 65, "symmetry": "A", "area_percent_of_strongest": 79, "kinetic_energy_and_motion": "F 51%, O 34%"}, {"frequency_cm-1": 68, "symmetry": "B2", "area_percent_of_strongest": 20, "kinetic_energy_and_motion": "F 51%, O 36%"}, {"frequency_cm-1": 80, "symmetry": "B1", "area_percent_of_strongest": 3, "kinetic_energy_and_motion": "F 58%, O 23%, B 15%"}, {"frequency_cm-1": 81, "symmetry": "B2", "area_percent_of_strongest": 17, "kinetic_energy_and_motion": "F 58%, O 24%"}, {"frequency_cm-1": 87, "symmetry": "B3", "area_percent_of_strongest": 2, "kinetic_energy_and_motion": "F 66%, O 21%"}, {"frequency_cm-1": 89, "symmetry": "B3", "area_percent_of_strongest": "<1", "kinetic_energy_and_motion": "F 66%, O 28%"}, {"frequency_cm-1": 95, "symmetry": "B1", "area_percent_of_strongest": 4, "kinetic_energy_and_motion": "F 46%, O 39%"}, {"frequency_cm-1": 96, "symmetry": "A", "area_percent_of_strongest": 9, "kinetic_energy_and_motion": "F 67%, O 24%"}, {"frequency_cm-1": 99, "symmetry": "A", "area_percent_of_strongest": 2, "kinetic_energy_and_motion": "O 56%, F 23%, B 17%"}, {"frequency_cm-1": 103, "symmetry": "B1", "area_percent_of_strongest": "<1", "kinetic_energy_and_motion": "F 64%, O 26%"}, {"frequency_cm-1": 109, "symmetry": "B2", "area_percent_of_strongest": "<1", "kinetic_energy_and_motion": "F 63%, O 31%"}, {"frequency_cm-1": 115, "symmetry": "A", "area_percent_of_strongest": 7, "kinetic_energy_and_motion": "F 52%, O 33%"}, {"frequency_cm-1": 116, "symmetry": "B3", "area_percent_of_strongest": 1, "kinetic_energy_and_motion": "O 45%, F 45%"}, {"frequency_cm-1": 122, "symmetry": "A", "area_percent_of_strongest": 35, "kinetic_energy_and_motion": "F 70%, O 25%"}, {"frequency_cm-1": 124, "symmetry": "B1", "area_percent_of_strongest": "<1", "kinetic_energy_and_motion": "F 66%, O 31%"}, {"frequency_cm-1": 132, "symmetry": "B2", "area_percent_of_strongest": 11, "kinetic_energy_and_motion": "F 59%, O 33%"}, {"frequency_cm-1": 136, "symmetry": "B1", "area_percent_of_strongest": 20, "kinetic_energy_and_motion": "F 59%, O 37%"}, {"frequency_cm-1": 137, "symmetry": "B3", "area_percent_of_strongest": 4, "kinetic_energy_and_motion": "F 66%, O 29%"}, {"frequency_cm-1": 137, "symmetry": "A", "area_percent_of_strongest": 17, "kinetic_energy_and_motion": "F 48%, O 36%"}, {"frequency_cm-1": 139, "symmetry": "B2", "area_percent_of_strongest": "<1", "kinetic_energy_and_motion": "F 55%, O 37%"}, {"frequency_cm-1": 145, "symmetry": "B2", "area_percent_of_strongest": 12, "kinetic_energy_and_motion": "F 49%, O 37%"}, {"frequency_cm-1": 153, "symmetry": "B3", "area_percent_of_strongest": "<1", "kinetic_energy_and_motion": "F 55%, O 30%"}, {"frequency_cm-1": 168, "symmetry": "B1", "area_percent_of_strongest": "<1", "kinetic_energy_and_motion": "F 66%, O 24%"}, {"frequency_cm-1": 175, "symmetry": "B3", "area_percent_of_strongest": 29, "kinetic_energy_and_motion": "F 64%, O 18%"}, {"frequency_cm-1": 226, "symmetry": "B2", "area_percent_of_strongest": 2, "kinetic_energy_and_motion": "O 40%, F 33%"}, {"frequency_cm-1": 236, "symmetry": "A", "area_percent_of_strongest": 26, "kinetic_energy_and_motion": "F 42%, O 32%, Li 15%"}, {"frequency_cm-1": 237, "symmetry": "B1", "area_percent_of_strongest": 4, "kinetic_energy_and_motion": "Li 81%"}, {"frequency_cm-1": 245, "symmetry": "B2", "area_percent_of_strongest": "<1", "kinetic_energy_and_motion": "Li 80%"}, {"frequency_cm-1": 250, "symmetry": "A", "area_percent_of_strongest": 25, "kinetic_energy_and_motion": "Li 60%, F 25%"}, {"frequency_cm-1": 253, "symmetry": "B3", "area_percent_of_strongest": "<1", "kinetic_energy_and_motion": "Li 76%, F 18%"}, {"frequency_cm-1": 273, "symmetry": "B1", "area_percent_of_strongest": 6, "kinetic_energy_and_motion": "F 53%, Li 24%, O 17%"}, {"frequency_cm-1": 279, "symmetry": "B3", "area_percent_of_strongest": 1, "kinetic_energy_and_motion": "F 57%, Li 26%"}, {"frequency_cm-1": 280, "symmetry": "A", "area_percent_of_strongest": 12, "kinetic_energy_and_motion": "F 55%, Li 37%"}, {"frequency_cm-1": 287, "symmetry": "B2", "area_percent_of_strongest": 3, "kinetic_energy_and_motion": "F 64%, O 15%"}, {"frequency_cm-1": 307, "symmetry": "A", "area_percent_of_strongest": "<1", "kinetic_energy_and_motion": "O 34%, Li 34%, F 25%"}, {"frequency_cm-1": 307, "symmetry": "B2", "area_percent_of_strongest": 2, "kinetic_energy_and_motion": "Li 35%, F 32%, O 27%"}, {"frequency_cm-1": 321, "symmetry": "B1", "area_percent_of_strongest": 7, "kinetic_energy_and_motion": "F 47%, O 34%"}, {"frequency_cm-1": 324, "symmetry": "B3", "area_percent_of_strongest": 2, "kinetic_energy_and_motion": "F 45%, O 39%"}, {"frequency_cm-1": 335, "symmetry": "B3", "area_percent_of_strongest": "<1", "kinetic_energy_and_motion": "O 49%, Li 30%"}, {"frequency_cm-1": 337, "symmetry": "B1", "area_percent_of_strongest": "<1", "kinetic_energy_and_motion": "Li 45%, O 30%, F 18%"}, {"frequency_cm-1": 350, "symmetry": "B3", "area_percent_of_strongest": "<1", "kinetic_energy_and_motion": "Li 44%, O 40%"}, {"frequency_cm-1": 355, "symmetry": "B2", "area_percent_of_strongest": "<1", "kinetic_energy_and_motion": "Li 54%, F 22%, O 21%"}, {"frequency_cm-1": 359, "symmetry": "B1", "area_percent_of_strongest": 2, "kinetic_energy_and_motion": "O 48%, F 32%"}, {"frequency_cm-1": 359, "symmetry": "A", "area_percent_of_strongest": 2, "kinetic_energy_and_motion": "Li 52%, O 34%"}, {"frequency_cm-1": 364, "symmetry": "B3", "area_percent_of_strongest": 1, "kinetic_energy_and_motion": "Li 61%, O 20%"}, {"frequency_cm-1": 368, "symmetry": "B3", "area_percent_of_strongest": 1, "kinetic_energy_and_motion": "O 55%, F 25%"}, {"frequency_cm-1": 372, "symmetry": "A", "area_percent_of_strongest": 7, "kinetic_energy_and_motion": "Li 45%, O 29%, F 22%"}, {"frequency_cm-1": 374, "symmetry": "B2", "area_percent_of_strongest": "<1", "kinetic_energy_and_motion": "Li 47%, O 33%, F 17%"}, {"frequency_cm-1": 376, "symmetry": "B1", "area_percent_of_strongest": 1, "kinetic_energy_and_motion": "Li 49%, F 25%, O 22%"}, {"frequency_cm-1": 387, "symmetry": "A", "area_percent_of_strongest": 16, "kinetic_energy_and_motion": "Li 47%, F 25%, O 24%"}, {"frequency_cm-1": 397, "symmetry": "B2", "area_percent_of_strongest": 4, "kinetic_energy_and_motion": "O 44%, F 36%"}, {"frequency_cm-1": 398, "symmetry": "A", "area_percent_of_strongest": 2, "kinetic_energy_and_motion": "O 53%, F 28%"}, {"frequency_cm-1": 400, "symmetry": "B1", "area_percent_of_strongest": "<1", "kinetic_energy_and_motion": "Li 40%, O 29%, F 25%"}, {"frequency_cm-1": 401, "symmetry": "B3", "area_percent_of_strongest": "<1", "kinetic_energy_and_motion": "Li 70%, O 17%"}, {"frequency_cm-1": 404, "symmetry": "B2", "area_percent_of_strongest": 3, "kinetic_energy_and_motion": "Li 38%, O 37%, F 18%"}, {"frequency_cm-1": 410, "symmetry": "B1", "area_percent_of_strongest": "<1", "kinetic_energy_and_motion": "Li 51%, O 33%"}, {"frequency_cm-1": 422, "symmetry": "A", "area_percent_of_strongest": 11, "kinetic_energy_and_motion": "Li 54%, O 22%, F 17%"}, {"frequency_cm-1": 430, "symmetry": "B3", "area_percent_of_strongest": "<1", "kinetic_energy_and_motion": "Li 53%, O 24%, F 19%"}, {"frequency_cm-1": 442, "symmetry": "A", "area_percent_of_strongest": 1, "kinetic_energy_and_motion": "Li 55%, O 21%, F 18%"}, {"frequency_cm-1": 443, "symmetry": "B2", "area_percent_of_strongest": "<1", "kinetic_energy_and_motion": "Li 57%, O 25%, F 15%"}, {"frequency_cm-1": 443, "symmetry": "B1", "area_percent_of_strongest": "<1", "kinetic_energy_and_motion": "Li 65%, O 22%"}, {"frequency_cm-1": 453, "symmetry": "B3", "area_percent_of_strongest": 1, "kinetic_energy_and_motion": "Li 53%, O 30%"}, {"frequency_cm-1": 459, "symmetry": "B2", "area_percent_of_strongest": "<1", "kinetic_energy_and_motion": "Li 47%, O 36%"}, {"frequency_cm-1": 468, "symmetry": "B3", "area_percent_of_strongest": 2, "kinetic_energy_and_motion": "Li 60%, F 25%"}, {"frequency_cm-1": 471, "symmetry": "B1", "area_percent_of_strongest": "<1", "kinetic_energy_and_motion": "Li 63%, O 28%"}, {"frequency_cm-1": 479, "symmetry": "A", "area_percent_of_strongest": 4, "kinetic_energy_and_motion": "Li 75%"}, {"frequency_cm-1": 489, "symmetry": "B2", "area_percent_of_strongest": 2, "kinetic_energy_and_motion": "Li 65%, F 17%"}, {"frequency_cm-1": 489, "symmetry": "B1", "area_percent_of_strongest": "<1", "kinetic_energy_and_motion": "Li 64%, O 21%"}, {"frequency_cm-1": 499, "symmetry": "A", "area_percent_of_strongest": 26, "kinetic_energy_and_motion": "Li 44%, O 38%"}, {"frequency_cm-1": 517, "symmetry": "B2", "area_percent_of_strongest": "<1", "kinetic_energy_and_motion": "Li 47%, O 35%"}, {"frequency_cm-1": 520, "symmetry": "B3", "area_percent_of_strongest": "<1", "kinetic_energy_and_motion": "F 39%, O 39%"}, {"frequency_cm-1": 527, "symmetry": "B1", "area_percent_of_strongest": "<1", "kinetic_energy_and_motion": "O 62%, Li 25%"}, {"frequency_cm-1": 533, "symmetry": "B1", "area_percent_of_strongest": "<1", "kinetic_energy_and_motion": "F 45%, O 28%, Li 21%"}, {"frequency_cm-1": 538, "symmetry": "A", "area_percent_of_strongest": 3, "kinetic_energy_and_motion": "F 49%, O 32%"}, {"frequency_cm-1": 539, "symmetry": "B3", "area_percent_of_strongest": 1, "kinetic_energy_and_motion": "O 61%, Li 24%"}, {"frequency_cm-1": 540, "symmetry": "B2", "area_percent_of_strongest": 2, "kinetic_energy_and_motion": "F 61%, O 21%"}, {"frequency_cm-1": 541, "symmetry": "A", "area_percent_of_strongest": 13, "kinetic_energy_and_motion": "O 52%, F 20%, B 18%"}, {"frequency_cm-1": 549, "symmetry": "B2", "area_percent_of_strongest": "<1", "kinetic_energy_and_motion": "O 48%, Li 29%, B 17%"}, {"frequency_cm-1": 566, "symmetry": "B3", "area_percent_of_strongest": 1, "kinetic_energy_and_motion": "O 45%, F 43%"}, {"frequency_cm-1": 566, "symmetry": "B1", "area_percent_of_strongest": "<1", "kinetic_energy_and_motion": "O 46%, F 35%"}, {"frequency_cm-1": 569, "symmetry": "A", "area_percent_of_strongest": 39, "kinetic_energy_and_motion": "F 58%, O 28%"}, {"frequency_cm-1": 572, "symmetry": "B1", "area_percent_of_strongest": "<1", "kinetic_energy_and_motion": "F 43%, O 38%, B 16%"}, {"frequency_cm-1": 575, "symmetry": "B2", "area_percent_of_strongest": "<1", "kinetic_energy_and_motion": "F 51%, O 29%"}, {"frequency_cm-1": 580, "symmetry": "B3", "area_percent_of_strongest": "<1", "kinetic_energy_and_motion": "F 39%, O 31%, B 17%"}, {"frequency_cm-1": 599, "symmetry": "B1", "area_percent_of_strongest": "<1", "kinetic_energy_and_motion": "F 37%, O 28%, B 27%"}, {"frequency_cm-1": 601, "symmetry": "B3", "area_percent_of_strongest": 1, "kinetic_energy_and_motion": "F 33%, O 32%, B 28%"}, {"frequency_cm-1": 606, "symmetry": "A", "area_percent_of_strongest": 67, "kinetic_energy_and_motion": "F 54%, O 34%"}, {"frequency_cm-1": 610, "symmetry": "B2", "area_percent_of_strongest": "<1", "kinetic_energy_and_motion": "F 53%, O 34%"}, {"frequency_cm-1": 675, "symmetry": "A", "area_percent_of_strongest": 14, "kinetic_energy_and_motion": "B 60%, O 33%"}, {"frequency_cm-1": 679, "symmetry": "B1", "area_percent_of_strongest": "<1", "kinetic_energy_and_motion": "O 39%, B 38%, F 22%"}, {"frequency_cm-1": 679, "symmetry": "B3", "area_percent_of_strongest": 1, "kinetic_energy_and_motion": "B 42%, O 39%, F 19%"}, {"frequency_cm-1": 680, "symmetry": "B2", "area_percent_of_strongest": "<1", "kinetic_energy_and_motion": "B 61%, O 31%"}, {"frequency_cm-1": 695, "symmetry": "B1", "area_percent_of_strongest": "<1", "kinetic_energy_and_motion": "B 56%, O 29%"}, {"frequency_cm-1": 696, "symmetry": "B3", "area_percent_of_strongest": "<1", "kinetic_energy_and_motion": "B 52%, O 30%, F 18%"}, {"frequency_cm-1": 719, "symmetry": "A", "area_percent_of_strongest": 21, "kinetic_energy_and_motion": "O 52%, B 41%"}, {"frequency_cm-1": 722, "symmetry": "B2", "area_percent_of_strongest": "<1", "kinetic_energy_and_motion": "O 54%, B 38%"}, {"frequency_cm-1": 768, "symmetry": "A", "area_percent_of_strongest": 100, "kinetic_energy_and_motion": "O 94%"}, {"frequency_cm-1": 775, "symmetry": "B2", "area_percent_of_strongest": "<1", "kinetic_energy_and_motion": "O 89%"}, {"frequency_cm-1": 776, "symmetry": "B1", "area_percent_of_strongest": "<1", "kinetic_energy_and_motion": "O 85%"}, {"frequency_cm-1": 780, "symmetry": "B3", "area_percent_of_strongest": "<1", "kinetic_energy_and_motion": "O 93%"}, {"frequency_cm-1": 800, "symmetry": "B1", "area_percent_of_strongest": "<1", "kinetic_energy_and_motion": "O 57%, B 24%, F 19%"}, {"frequency_cm-1": 805, "symmetry": "B3", "area_percent_of_strongest": "<1", "kinetic_energy_and_motion": "O 50%, B 26%, F 23%"}, {"frequency_cm-1": 817, "symmetry": "A", "area_percent_of_strongest": 1, "kinetic_energy_and_motion": "O 39%, F 32%, B 28%"}, {"frequency_cm-1": 831, "symmetry": "B2", "area_percent_of_strongest": "<1", "kinetic_energy_and_motion": "O 44%, F 31%, B 25%"}, {"frequency_cm-1": 907, "symmetry": "A", "area_percent_of_strongest": 9, "kinetic_energy_and_motion": "B 67%, O 20%; stretches B–F"}, {"frequency_cm-1": 912, "symmetry": "B3", "area_percent_of_strongest": "<1", "kinetic_energy_and_motion": "B 65%, O 27%; stretches B–F"}, {"frequency_cm-1": 912, "symmetry": "B2", "area_percent_of_strongest": "<1", "kinetic_energy_and_motion": "B 57%, O 30%; stretches B–F"}, {"frequency_cm-1": 915, "symmetry": "B1", "area_percent_of_strongest": "<1", "kinetic_energy_and_motion": "B 57%, O 34%"}, {"frequency_cm-1": 928, "symmetry": "A", "area_percent_of_strongest": 3, "kinetic_energy_and_motion": "B 81%; stretches B–F"}, {"frequency_cm-1": 929, "symmetry": "B3", "area_percent_of_strongest": "<1", "kinetic_energy_and_motion": "B 81%; stretches B–F"}, {"frequency_cm-1": 937, "symmetry": "B1", "area_percent_of_strongest": "<1", "kinetic_energy_and_motion": "B 78%; stretches B–F"}, {"frequency_cm-1": 943, "symmetry": "B2", "area_percent_of_strongest": 2, "kinetic_energy_and_motion": "B 81%; stretches B–F"}, {"frequency_cm-1": 947, "symmetry": "B1", "area_percent_of_strongest": "<1", "kinetic_energy_and_motion": "B 66%, O 21%; stretches B–F"}, {"frequency_cm-1": 958, "symmetry": "B3", "area_percent_of_strongest": "<1", "kinetic_energy_and_motion": "B 47%, O 42%"}, {"frequency_cm-1": 1010, "symmetry": "A", "area_percent_of_strongest": 2, "kinetic_energy_and_motion": "B 61%, O 38%; stretches B–O"}, {"frequency_cm-1": 1016, "symmetry": "B2", "area_percent_of_strongest": "<1", "kinetic_energy_and_motion": "B 69%, O 29%; stretches B–O"}, {"frequency_cm-1": 1020, "symmetry": "B3", "area_percent_of_strongest": "<1", "kinetic_energy_and_motion": "B 65%, O 34%; stretches B–O"}, {"frequency_cm-1": 1023, "symmetry": "A", "area_percent_of_strongest": 8, "kinetic_energy_and_motion": "B 58%, O 40%; stretches B–O"}, {"frequency_cm-1": 1025, "symmetry": "B2", "area_percent_of_strongest": "<1", "kinetic_energy_and_motion": "B 61%, O 37%; stretches B–O"}, {"frequency_cm-1": 1030, "symmetry": "A", "area_percent_of_strongest": 8, "kinetic_energy_and_motion": "O 51%, B 48%; stretches B–O"}, {"frequency_cm-1": 1036, "symmetry": "B1", "area_percent_of_strongest": "<1", "kinetic_energy_and_motion": "B 57%, O 41%; stretches B–O"}, {"frequency_cm-1": 1040, "symmetry": "B2", "area_percent_of_strongest": "<1", "kinetic_energy_and_motion": "O 58%, B 39%; stretches B–O"}, {"frequency_cm-1": 1058, "symmetry": "B3", "area_percent_of_strongest": "<1", "kinetic_energy_and_motion": "B 55%, O 44%; stretches B–O"}, {"frequency_cm-1": 1067, "symmetry": "B1", "area_percent_of_strongest": "<1", "kinetic_energy_and_motion": "O 49%, B 49%; stretches B–O"}, {"frequency_cm-1": 1092, "symmetry": "A", "area_percent_of_strongest": 7, "kinetic_energy_and_motion": "B 60%, O 37%; stretches B–O"}, {"frequency_cm-1": 1110, "symmetry": "B1", "area_percent_of_strongest": "<1", "kinetic_energy_and_motion": "B 83%; stretches B–O"}, {"frequency_cm-1": 1110, "symmetry": "B2", "area_percent_of_strongest": "<1", "kinetic_energy_and_motion": "B 71%, O 24%; stretches B–O"}, {"frequency_cm-1": 1144, "symmetry": "B3", "area_percent_of_strongest": "<1", "kinetic_energy_and_motion": "B 79%, O 18%; stretches B–O"}, {"frequency_cm-1": 1201, "symmetry": "A", "area_percent_of_strongest": 4, "kinetic_energy_and_motion": "B 60%, O 38%; stretches B–O"}, {"frequency_cm-1": 1218, "symmetry": "B2", "area_percent_of_strongest": "<1", "kinetic_energy_and_motion": "B 56%, O 42%; stretches B–O"}, {"frequency_cm-1": 1225, "symmetry": "B1", "area_percent_of_strongest": "<1", "kinetic_energy_and_motion": "B 51%, O 48%; stretches B–O"}, {"frequency_cm-1": 1238, "symmetry": "B3", "area_percent_of_strongest": 4, "kinetic_energy_and_motion": "B 54%, O 45%; stretches B–O"}, {"frequency_cm-1": 1352, "symmetry": "A", "area_percent_of_strongest": "<1", "kinetic_energy_and_motion": "B 75%, O 24%; stretches B–O"}, {"frequency_cm-1": 1357, "symmetry": "B2", "area_percent_of_strongest": "<1", "kinetic_energy_and_motion": "B 75%, O 25%; stretches B–O"}, {"frequency_cm-1": 1382, "symmetry": "B1", "area_percent_of_strongest": "<1", "kinetic_energy_and_motion": "B 73%, O 26%; stretches B–O"}, {"frequency_cm-1": 1412, "symmetry": "B2", "area_percent_of_strongest": "<1", "kinetic_energy_and_motion": "B 72%, O 28%; stretches B–O"}, {"frequency_cm-1": 1414, "symmetry": "A", "area_percent_of_strongest": "<1", "kinetic_energy_and_motion": "B 71%, O 28%; stretches B–O"}, {"frequency_cm-1": 1434, "symmetry": "B3", "area_percent_of_strongest": "<1", "kinetic_energy_and_motion": "B 71%, O 28%; stretches B–O"}, {"frequency_cm-1": 1458, "symmetry": "B1", "area_percent_of_strongest": "<1", "kinetic_energy_and_motion": "B 69%, O 30%; stretches B–O"}, {"frequency_cm-1": 1492, "symmetry": "B3", "area_percent_of_strongest": 3, "kinetic_energy_and_motion": "B 68%, O 31%; stretches B–O"}], "optical_modes_by_where_symmetry_allows_them": {"Raman": "36A", "Raman and infrared": "35B1 + 35B2 + 35B3"}, "mean_electronic_permittivity": 2.02}, "structure": {"cell": {"a": 4.848, "b": 8.741, "c": 12.287}, "sites": [["Li", "4a", 0.0856, 0.1457, 0.1031], ["Li", "4a", 0.1697, 0.208, 0.5706], ["B", "4a", 0.0181, 0.921, 0.2689], ["B", "4a", 0.0877, 0.1809, 0.3401], ["B", "4a", 0.0934, 0.4684, 0.0381], ["O", "4a", 0.0296, 0.626, 0.0582], ["O", "4a", 0.0441, 0.3662, 0.1293], ["O", "4a", 0.0445, 0.8271, 0.1812], ["O", "4a", 0.0584, 0.0736, 0.2511], ["F", "4a", 0.0651, 0.9163, 0.5537], ["F", "4a", 0.126, 0.5477, 0.5046], ["F", "4a", 0.1208, 0.7915, 0.854]], "relaxed_in": "r²SCAN", "starting_structure": "a calculated one from the Materials Project"}, "ground_state": {"method": "r²SCAN", "program": "dft", "energy_above_hull_meV_per_atom": 0, "magnetic_order": "none"}, "notes_on_the_results": {"notes": ["The line at 65 cm⁻¹ is 79% as strong as the strongest, so the calculation's error could make them change places.", "In the vibration at 768 cm⁻¹, with the largest move of an atom taken as 0.1 Å, the first-order changes of length include −0.03 to +0.08 Å for B–O (1.36 to 1.45 Å long, and changing most at 1.45), −0.02 to +0.01 Å for Li–F (1.84 to 1.88 Å long, and changing most at 1.84) and −0.11 to +0.01 Å for Li–O (1.93 to 2.06 Å long, and changing most at 1.96).", "For the three strongest lines, the sites with at least 15% of the kinetic energy are: O2 (36%), O4 (29%) and O1 (28%) in the A line at 768 cm⁻¹; F1 (34%) in the A line at 65 cm⁻¹; F3 (38%) and O1 (15%) in the A line at 606 cm⁻¹. An element's sites are numbered in the structure's order."]}, "run_times": {"this_property": ["r²SCAN DFPT Γ-point phonons, permittivity and Born charges with their ground state (48 atoms, 24 k-points, further k-points of its own for the field's response): 1.9 min on 16 vCPUs (AMD EPYC).", "r²SCAN DFPT Raman tensors and χ⁽²⁾ with their ground state (48 atoms, 6 k-points, 48-point k-mesh for the density and further k-points of its own for the field's response): 65 s on 16 vCPUs (AMD EPYC).", "Together these used 48 vCPU-minutes."]}}